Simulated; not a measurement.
{"formula": "Bi3MoO7", "space_group": "C2", "property": "Bader charges", "method": {"name": "r²SCAN+U (U = 2.7 eV on Mo), with Bader's analysis of the density", "program": "our DFT code", "known_error": "In our tests on over 100 crystals, our DFT code's and VASP's mean charges of an element differed by 0.01 e in the median, and by about 0.3 e at most, in perchlorates, where our DFT code's match a calculation with all the electrons."}, "notes": ["Sites are numbered by element in the order of the structure's list, and are given only where an element's atoms differ by 0.05 e or more.", "A Bader charge is not an oxidation state: in a salt it's usually smaller, and in an alloy it also counts how the atoms share the space.", "Our own script averages the atoms' charges, and gives any maximum of the density on a bond between two like atoms of a non-metal or metalloid to those atoms.", "The values leave out spin–orbit coupling.", "The remaining notes are on the crystal's structure and ground state.", "The gap in r²SCAN+U may be too narrow, but a U on Mo or W can also open a gap in a crystal that is really a metal.", "r²SCAN+U can choose the wrong magnetic order, or give one to a crystal that really has none.", "A U can give moments to a compound with one d electron that really has none, as it does the metal SrVO₃, and VO₂, whose ions really pair.", "With a U, an order of the d orbitals can distort a crystal far more than it really does."], "caution": "The crystal's structure or ground state is in some doubt; see the notes after the results.", "values": {"mean_charges_e": {"Bi": 1.97, "Mo": 2.64, "O": -1.22}, "charges_of_unlike_sites_e": {"Bi1": 1.95, "Bi2": 2.0, "Bi3": 1.96, "O1": -1.27, "O2": -1.24, "O3": -1.28, "O4": -1.27, "O5": -1.16, "O6": -1.28, "O7": -1.07, "O8": -1.22, "O9": -1.25, "O10": -1.26}, "mean_basin_volumes_Å3": {"Bi": 18.5, "Mo": 9.8, "O": 14.0}}, "structure": {"cell": {"a": 7.772, "b": 11.032, "c": 7.622, "beta": 90.99}, "sites": [["Bi", "4c", 0.0493, 0, 0.2486], ["Bi", "4c", 0.2315, 0.2634, 0.0232], ["Bi", "4c", 0.2387, 0.7425, 0.4916], ["Mo", "4c", 0.0058, 0.492, 0.2511], ["O", "2a", 0, 0.1528, 0], ["O", "2a", 0, 0.4195, 0], ["O", "2a", 0, 0.8916, 0], ["O", "2b", 0, 0.1604, 0.5], ["O", "2b", 0, 0.5274, 0.5], ["O", "2b", 0, 0.8765, 0.5], ["O", "4c", 0.1532, 0.6078, 0.1944], ["O", "4c", 0.1654, 0.354, 0.2905], ["O", "4c", 0.2035, 0.6088, 0.7796], ["O", "4c", 0.2082, 0.377, 0.7212]], "relaxed_in": "r²SCAN+U (U = 2.7 eV on Mo)", "starting_structure": "a calculated one from the Alexandria database"}, "ground_state": {"method": "r²SCAN+U", "program": "our DFT code", "energy_above_hull_meV_per_atom": 31, "magnetic_order": "antiferromagnetic"}, "notes_on_the_results": {"notes": ["The remaining notes are on the crystal's structure and ground state.", "The crystal's relaxation began in space group C222_1 with 22 atoms in the primitive cell, and didn't keep that symmetry.", "Started from a learned potential's guess instead, DFT relaxes the crystal into another form, with space group P1 and 14.87 Å³ per atom, which is 3 meV per atom lower."]}, "run_times": {"this_property": ["Our DFT code, r²SCAN+U single point with Bader charges (44 atoms, 64 k-points, spin-polarised): 2.9 min on 16 vCPUs (AMD EPYC)."]}}